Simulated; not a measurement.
{"step": "Ni(EtCp)2* → Ni(cyclo[C(CHCH3)CHCHCHCH])(EtCp)* + H*", "covered_by": "(EtCp)*, 4 in the cell, or 2.4 a nm²", "abbreviations": {"EtCp": "ethylcyclopentadienyl, C7H9"}, "face": "NiAl(110)", "about": "Part of a network of reactions for the thermal atomic layer deposition of NiAl on itself. The slab was cut from the crystal at rev-vdW-DF2's lattice (a = 2.881 Å), and is 6.2 Å thick, with its lowest 50% of atoms held and Al and Ni outermost. In rev-vdW-DF2 it had the lowest surface energy of 8 endings of 5 low-index faces that aren't polar, each in its smallest cell, at chemical potentials midway between those of the film's equilibria with its two neighbouring solids. In rev-vdW-DF2's tests of this slab with Cl, CO and an adatom, a finer k-mesh than the energies' moved an energy of adsorption by up to 0.02 eV (1.2%), a wider cell (where the site was the same) by 0.01 eV (1.1%), and more held layers by 0.04 eV (2.9%), where the percentages are of those energies' mean size.", "method": "Plane-wave PAW DFT in our DFT code. rev-vdW-DF2 made the structures and vibrations, from starts that learned potentials proposed, and r²SCAN+rVV10, optB88-vdW and RPBE are single points on those structures. optB88-vdW is close kin to rev-vdW-DF2, so their agreement shows little. RPBE has no dispersion, so it binds large fragments too weakly, to the slab and to each other. A star marks what is adsorbed. Energies are electronic, with no zero-point energy unless they say so. PET-MAD ran with D3 dispersion. The slab is Al56Ni56, with its lowest 56 atoms held, in a cell of 1.64 nm² by 30 Å, with a dipole correction. Its k-mesh is 2×2 shifted for structures and 3×3 for energies, which are extrapolated from a Gaussian smearing of 0.2 eV. Each energy had a search for lower electronic states. rev-vdW-DF2's also tested for a magnet, and the other methods have spin only where it found one. In a bond or a structure the slab's atoms are marked (s) and the layer's (l), and z is from the slab's highest atom under the layer alone. Atoms count as bonded within 1.22 times the sum of their covalent radii plus 0.1 Å, and hollows of different stacking aren't told apart. Wavenumbers are with the slab held still, so by the reduced mass the stretch of a bond to one of its atoms is too low, by up to about half where that atom is much the lighter. The layer is held still too, so the stretch of a heavy atom's bond to one of its light atoms can be several times too low. The layer's copies are spectators, and whatever the equation names is added to them. Every structure has that same count, which stay whole on the slab but are arranged anew, and its energy is taken against the layer alone, as its own search arranged it, which needn't be the lowest way. What is added can squeeze the spectators into the rest of a small cell, which can cost more than on a wide face at this coverage. Only a metal atom that is added, bare or in a complex, may bond to spectators, and not if one of its ligands is their like. Any other bond to one counts as another species, and so as another step. Whether such a layer would form, or last at a process's temperature, isn't tested here. Each reactant and product is at its lowest found, in a cell of its own with the whole layer. But Ni(EtCp)2* was sought by landing the free molecule, so a lower form may lie behind a barrier. A path may pass through such a form, and the values still count from the given one.", "the_layer_alone_in_rev-vdW-DF2": {"copies_by_their_bonds": {"C to 1 Al; C to 1 Al and 1 Ni; C to 1 Ni (×3)": 1, "C to 1 Al; C to 1 Ni (×4)": 1, "C to 1 Al; C to 1 Ni": 1, "C to 1 Al (×2); C to 1 Ni": 1}}, "search": "The learned potential PET-MAD began 18 scans and 40 guesses with the bonds half made, tried tops in 64 further arrangements of the spectators, and refined the lowest. DFT tried 3 of its lowest paths, and a lower one may exist. Moves between sites, of the spectators too, are taken to be faster than the step.", "known_errors": ["Against 15 barriers of small molecules on Ru, Rh, Ir and NiAl, derived from measurements (three are those of functionals that match molecular beams, one of them RPBE), the mean absolute error was 0.41 eV (46% of the mean size) in rev-vdW-DF2, 0.50 (55%) in r²SCAN+rVV10, 0.35 (39%) in optB88-vdW and 0.16 (18%) in RPBE. On average rev-vdW-DF2 put the 7 from the gas 0.56 eV (77%) too low, the 5 splittings on the surface 0.29 eV (31%) too low and the 3 recombinations 0.28 eV (22%) too high. In rev-vdW-DF2, 29 differences between them of over 0.2 eV (0.87 on average) were 58% off, and 86% had the right sign. So rev-vdW-DF2 missed our pass mark (0.2 eV and 25%, with differences under 50% off and 85% right in sign). RPBE met it. Trends between faces are barely tested. No measured case had a halogen, a precursor or a large ligand, or was on Mo or a silicide.", "In all 26 whole reactions that were checked against tabulated enthalpies (of metal halides, carbonyls and RuO₄), all four methods put the way from the gaseous precursor to the film too far uphill, by a mean 1.6 to 1.9 eV a molecule (47% to 57% of the mean size). Their spread doesn't show this error, and how it's shared among the steps is unknown.", "That check is of clean faces. Among spectators only two values were checked, water's binding among O on Ru and CO's barrier to burning among O on Rh (with 0.44 of a layer, against the measured 0.5), and the mean absolute error was 0.18 eV (20% of the mean size) in rev-vdW-DF2, 0.33 (37%) in r²SCAN+rVV10, 0.18 (21%) in optB88-vdW and 0.27 (30%) in RPBE. These are too few for a pass.", "A lower arrangement may exist. A fragment that is no step's reactant has seldom had such a start.", "Of 161 random states and tops on covered faces, a search twice as long from another seed found one lower by over 0.1 eV for 29 (18%), by 1.12 eV at most, and only a higher one for 25. It found one for 1 of the 2 that had none.", "In 14 random cases with no spin in the narrower cells, VASP's r²SCAN+rVV10 gave the saddles' heights over their two ends within 0.008 eV of this program's on average (1.0% of their mean size), and 0.04 eV at worst."], "outcome": "The top is a saddle that was converged on DFT's forces, with a negative curvature along its mode. DFT relaxations from its two sides gave the structures before and after it. Those could stop at 0.05 eV/Å, so either may be a shelf and no true minimum.", "top_above_the_reactants_eV": {"covered": {"rev-vdW-DF2": 1.6, "r²SCAN+rVV10": 1.58, "optB88-vdW": 1.79, "RPBE": 2.73, "range": "1.15 eV, 60% of their mean size (0.21 eV without RPBE)"}, "clean": {"rev-vdW-DF2": 0.87, "r²SCAN+rVV10": 1.11, "optB88-vdW": 0.95, "RPBE": 1.22}}, "top_above_the_free_molecule_eV": {"covered": {"rev-vdW-DF2": 0.71, "r²SCAN+rVV10": 0.62, "optB88-vdW": 0.59, "RPBE": 3.39, "range": "2.80 eV, 211% of their mean size (0.12 eV without RPBE)", "signs": "agree"}, "clean": {"rev-vdW-DF2": -0.17, "r²SCAN+rVV10": 0.09, "optB88-vdW": -0.19, "RPBE": 1.39}}, "rise_of_the_top_from_the_clean_face_eV": {"rev-vdW-DF2": 0.88, "r²SCAN+rVV10": 0.53, "optB88-vdW": 0.78, "RPBE": 1.99, "range": "1.46 eV, 140% of their mean size (0.35 eV without RPBE)", "signs": "agree"}, "rates": {"about": "By transition-state theory, at kT/h over the highest in free energy of the top and the two sides, with no tunnelling, diffusion or count of equivalent paths. Where two fragments meet, a constant is per site, and is to be multiplied by both coverages. The adsorbate's atoms vibrate harmonically on a rigid slab, with imaginary modes and those under 50 cm⁻¹ raised to that, which understates the entropy of what is loosely bound. They leave out the layer's own vibrations and the entropy of its arrangements. The products apart have no energy here, so no rise to them is counted.", "°C": [200, 300, 400], "forward": {"rev-vdW-DF2_zero_point_change_to_the_top_eV": -0.19, "rev-vdW-DF2_prefactor_over_the_top_at_300_°C_per_s": "8.1e+11", "log10_rate_constant_per_s": {"rev-vdW-DF2": [-3.2, -0.5, 1.4], "r²SCAN+rVV10": [-3.0, -0.3, 1.5], "optB88-vdW": [-5.3, -2.2, -0.1], "RPBE": [-15.2, -10.4, -7.0], "range": [12.2, 10.1, 8.5], "range_without_RPBE": [2.3, 1.9, 1.6]}}, "from_the_gas": {"about": "Of an ideal gas that is trapped at every collision, and then either leaves or takes this step, on 15 sites a nm². It assumes a free way to where the path begins, which may be a ready hole in the layer, so the real chance may be orders of magnitude lower.", "collisions_per_site_and_s_at_10_Pa": [5200.0, 4700.0, 4300.0], "log10_chance_per_collision_if_the_way_in_is_free": {"rev-vdW-DF2": [-13.4, -12.2, -11.3], "r²SCAN+rVV10": [-12.5, -11.4, -10.6], "optB88-vdW": [-12.2, -11.1, -10.4], "RPBE": [-41.9, -35.7, -31.3], "range": [29.7, 24.6, 20.9], "range_without_RPBE": [1.2, 1.1, 0.9]}}}, "in_rev-vdW-DF2": {"apart": {"Ni(EtCp)2*": "it lies clear of the slab"}, "along_the_path": {"before": {"eV_against_the_top_on_the_structures_mesh": -1.19, "parting_C6–H8_Å": 1.11, "bonded": "it lies clear of the slab"}, "top": {"eV_against_the_top_on_the_structures_mesh": 0.0, "parting_C6–H8_Å": 1.72, "bonded": "H to 1 Ni"}, "after": {"eV_against_the_top_on_the_structures_mesh": -0.58, "parting_C6–H8_Å": 3.42, "bonded": "H to 1 Ni"}}, "at_the_top": {"bonds_to_the_slab_Å": {"H8–Ni(s)": [1.7]}, "own_bonds_Å": {"C2–C6": 1.51, "C6–C9": 1.41, "Ni1–C10": 2.27, "C9–C10": 1.44, "Ni1–C12": 2.06, "C10–C12": 1.42, "Ni1–C14": 2.03, "C12–C14": 1.44, "Ni1–C16": 2.24, "C9–C16": 1.45, "C14–C16": 1.42, "C18–C22": 1.53, "Ni1–C25": 2.15, "C22–C25": 1.5, "Ni1–C26": 2.15, "C25–C26": 1.43, "Ni1–C28": 2.17, "C26–C28": 1.43, "Ni1–C30": 2.17, "C28–C30": 1.43, "Ni1–C32": 2.15, "C25–C32": 1.43, "C30–C32": 1.43}, "bader_charge_e": -0.11, "bader_charges_e": {"Ni1": 0.65, "C2": 0.03, "C6": -0.03, "C9": -0.04, "C10": -0.12, "C12": -0.12, "C14": -0.12, "C16": -0.11, "C18": 0.03, "C22": 0.07, "C25": -0.1, "C26": -0.12, "C28": -0.1, "C30": -0.1, "C32": -0.12}, "work_function_eV": {"the_layer_alone": 3.61, "with_it": 3.36}, "moment_of_the_cell_μB": 1.23, "wavenumbers_cm-1": "1002i 36 54 62 68 71 79 81 108 122 125 161 170 194 217 223 233 238 249 275 290 326 359 401 414 451 552 576 585 600 645 652 699 732 755 762 766 770 792 812 815 823 828 854 864 890 898 967 968 999 1015 1021 1032 1036 1042 1044 1056 1059 1061 1071 1192 1197 1221 1253 1254 1297 1312 1331 1334 1352 1355 1364 1365 1394 1407 1428 1435 1443 1447 1455 1464 1498 2903 2916 2947 2964 2981 3005 3010 3023 3075 3116 3123 3124 3128 3137 3138 3148 3155", "to_the_nearest_spectators_Å": ["H5–H(l) 1.97", "H11–H(l) 1.98", "H7–H(l) 1.98"], "structure_Å": "Ni1 0.00 0.00 5.65; C2 1.92 -3.50 3.96; H3 1.63 -3.57 5.03; H4 2.99 -3.24 3.95; H5 1.82 -4.51 3.54; C6 1.08 -2.48 3.25; H7 0.11 -2.83 2.89; H8 1.52 -2.50 1.58; C9 1.07 -1.17 3.75; C10 0.14 -0.13 3.38; H11 -0.67 -0.26 2.67; C12 0.53 1.09 3.98; H13 0.09 2.07 3.82; C14 1.67 0.81 4.83; H15 2.23 1.55 5.41; C16 1.96 -0.57 4.72; H17 2.77 -1.08 5.24; C18 -0.95 -3.55 6.34; H19 -0.54 -3.35 5.33; H20 -1.41 -4.55 6.33; H21 -0.10 -3.58 7.04; C22 -1.96 -2.47 6.72; H23 -2.45 -2.75 7.67; H24 -2.77 -2.43 5.97; C25 -1.38 -1.10 6.88; C26 -0.22 -0.75 7.65; H27 0.47 -1.45 8.12; C28 -0.12 0.67 7.71; H29 0.66 1.24 8.20; C30 -1.22 1.22 6.97; H31 -1.41 2.27 6.80; C32 -1.99 0.13 6.46; H33 -2.89 0.22 5.86; Ni(s) 1.56 -2.66 -0.11; H(l) 3.21 -4.47 2.14; H(l) -2.06 1.15 2.78; H(l) 0.31 -4.68 2.21"}}, "notes": ["In RPBE the reactant lies above the free molecule at this structure, so barriers and rates from that state mean little there."], "run_times": ["a search for a fragment's layers with the learned potential PET-MAD (256 atoms): 5,318 s on 16 vCPUs (AMD EPYC).", "anneals by molecular dynamics, and relaxations with a learned potential, and not DFT (176 atoms): 155 s on one shared H100.", "relaxations with a learned potential, and not DFT (176 atoms): 2 s on one shared H100.", "rev-vdW-DF2 relaxation of a slab in our DFT code, 5 runs (176 atoms): 512 to 720 s each on 16 vCPUs (AMD EPYC).", "rev-vdW-DF2 single point on a slab in our DFT code, with a search for lower electronic states, 3 runs (176 atoms): 159 to 785 s each on 16 vCPUs (AMD EPYC, Intel Xeon).", "a search for a fragment's poses with the learned potential PET-MAD (145 atoms): 639 s on 16 vCPUs (AMD EPYC).", "a search for a step's saddles with the learned potential PET-MAD, 2 runs (145 to 209 atoms): 1,215 to 4,352 s each on 16 vCPUs (AMD EPYC, Intel Xeon).", "a search for a fragment's poses among spectators with the learned potential PET-MAD (209 atoms): 1,790 s on 16 vCPUs (AMD EPYC).", "rev-vdW-DF2 search for a saddle and its ends in our DFT code, with the learned potential PET-MAD choosing the steps (209 atoms): 6,850 s on 16 vCPUs (AMD EPYC).", "r²SCAN+rVV10 single point on a slab in our DFT code, with a search for lower electronic states (176 atoms): 319 s on 16 vCPUs (AMD EPYC).", "optB88-vdW single point on a slab in our DFT code, with a search for lower electronic states (176 atoms): 233 s on 16 vCPUs (Intel Xeon).", "RPBE single point on a slab in our DFT code, with a search for lower electronic states (176 atoms): 165 s on 16 vCPUs (Intel Xeon).", "rev-vdW-DF2 single point on a slab in our DFT code, with a search for lower electronic states (209 atoms): 302 s on 32 vCPUs (AMD EPYC).", "r²SCAN+rVV10 single point on a slab in our DFT code, with a search for lower electronic states (209 atoms): 593 s on 32 vCPUs (Intel Xeon).", "optB88-vdW single point on a slab in our DFT code, with a search for lower electronic states (209 atoms): 286 s on 32 vCPUs (AMD EPYC).", "RPBE single point on a slab in our DFT code, with a search for lower electronic states (209 atoms): 308 s on 32 vCPUs (AMD EPYC).", "rev-vdW-DF2 force constants of an adsorbate by finite differences in our DFT code, 6 runs (209 atoms): 2,007 to 6,157 s each on 16 vCPUs (AMD EPYC, Intel Xeon)."]}